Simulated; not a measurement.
{"formula": "Sr3Mg7Ag4", "space_group": "C2/m", "property": "plasma frequency and Fermi velocity", "method": {"name": "r²SCAN", "program": "The DFT code and BoltzTraP2 26.3.1", "known_error": "In our tests on 28 metals, its plasma frequencies missed the measured ones by 13% in the median and were mostly too high, most of all in the magnets Fe and FeSn, at 1.7 and 2.6 times the measured."}, "notes": ["BoltzTraP2 interpolated the bands from 9695 irreducible k-points. The sums over the Fermi surface are at 300 K, without spin–orbit coupling. The plasma frequency is Drude's, unscreened. All electrons are taken to have one mean free path λ, which isn't calculated. Correlations that make electrons heavier are left out."], "structure": {"cell": {"a": 17.304, "b": 4.637, "c": 10.814, "beta": 124.24}, "sites": [["Sr", "2a", 0, 0, 0], ["Sr", "4i", 0.3069, 0, 0.2963], ["Mg", "2c", 0, 0, 0.5], ["Mg", "4i", 0.1622, 0, 0.4272], ["Mg", "4i", 0.3196, 0, 0.9841], ["Mg", "4i", 0.49, 0, 0.7019], ["Ag", "4i", 0.1129, 0, 0.8267], ["Ag", "4i", 0.3374, 0, 0.7272]], "relaxed_in": "r²SCAN", "starting_structure": "a calculated one from the Alexandria database"}, "values": {"plasma_frequency_eV": 4.3, "rms_fermi_velocity_1e5_m_per_s": 5.74, "resistivity_times_mean_free_path_1e-16_ohm_m2": 17.0, "lowest_plasma_frequency_eV": 3.32, "highest_plasma_frequency_eV": 5.22, "resistivity_times_mean_free_path_along_best_axis_1e-16_ohm_m2": 12.3, "resistivity_times_mean_free_path_along_worst_axis_1e-16_ohm_m2": 25.6}, "ground_state": {"method": "r²SCAN", "program": "dft", "energy_above_hull_meV_per_atom": 26, "magnetic_order": "none"}, "notes_on_the_results": {"notes": ["The plasma frequency is 5.22 eV along b, 4.16 at 8° from the normal to the bc plane and 3.32 at 8° from c, with a root mean square of 4.30. On their own k-mesh, these sums have 0.55 states per eV and atom at the Fermi level.", "The resistivity times λ is 12.3 × 10⁻¹⁶ Ω m² along b, 17.7 at 5° from the normal to the bc plane and 25.6 at 5° from c, with a harmonic mean of 17.0."]}, "run_times": {"this_property": ["r²SCAN single point with band energies, 23 runs (14 atoms, 135 k-points): from 19 s (bands at 182 k-points) to 66 s (bands at 1,077 k-points) on 16 vCPUs, summing to 17 min.", "BoltzTraP2, band interpolation and Boltzmann transport, 4 runs (14 atoms): from 5 s (8 bands, 69 irreducible k-points) to 13 s (9 bands, 1,231 irreducible k-points) on 4 vCPUs (AMD EPYC), summing to 32 s.", "BoltzTraP2, band interpolation and Boltzmann transport, 2 runs (14 atoms, 9 bands): 43 s (3,386 irreducible k-points) and 5.1 min (9,695 irreducible k-points) on 32 vCPUs (AMD EPYC).", "Together these used 7.7 vCPU-hours."]}}